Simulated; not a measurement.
{"material": "amorphous Pr₀.₆Sc₀.₄O₁.₅ on 4H-SiC", "family": "amorphous insulators on GaN and silicon carbide", "design": {"channel": "4H-SiC", "host": "Pr", "guest": "Sc", "share": 0.4, "nitrogen": 0}, "what": "one periodic stack of amorphous Pr₀.₆Sc₀.₄O₁.₅ and 4H-SiC(0001), with two interfaces", "formula": "Pr23Sc15C120H24O69Si120", "method": "Quenched from the melt with the learned potential PET-MAD, and partly relaxed in r²SCAN (our DFT code) with the channel's inner planes held. The barriers use this stack's line-up, HSE06 edges for the channel, and dielectric-dependent PBE0 edges for the vibrating glass. The channel is two mirrored halves, whose backs are capped with hydrogen and face each other across a gap.", "check_against_measurements": {"summary": "Barriers for holes were compared with 18 photoemission values from three groups, mostly of simple oxides on GaN. A change of insulator within one group's values was 0.63 eV off, against 1.03 eV for predicting no change, but among the metal oxides alone it was hardly better than predicting no change. Barriers for electrons failed the same check (1.6 eV off, no better than no change), and oxynitrides, the interface's own dipole and the other properties are unchecked.", "properties": {"barrier for holes": {"bar": "missed, with an error in a change of 0.63 eV, where 0.5 was allowed and predicting no change gives 1.03", "least_change_taken_as_resolved": "0.65 eV"}}, "failed": {"barrier for electrons": "an error in a change of 1.63 eV, against a bar of 0.50 and 1.60 for predicting no change"}}, "known_limit": "Against 12 measured cases on GaN and SiC, ten of this method's conduction edges were within about 0.8 eV, as often high as low. MgO's was about 3 eV too low, and that of an oxide of Al and Ti 1.5 eV too high. So a change in the barrier for electrons between insulators was no better than predicting none. Where our DFT code holds a lanthanide's 4f shell in the core, it uses pslibrary's PAW files with an added f projector. That projector was set by agreement with VASP, so a repeat in VASP isn't wholly independent.", "caveats": ["The learned potential treated Pr as La. DFT has Pr with its 4f shell in the core, so the edges leave out any 4f levels.", "By our own rule, a cell is partly crystallised if its cations' strongest Bragg peak is over half a perfect crystal's. Glassy ones have 0.15 to 0.4 of it, and some lie between.", "The hybrid's gaps of these glasses can miss those of real films by about 2 eV either way. Silica's is 9.9 eV against a measured 8.9 (Afanas'ev and Stesmans, 2000), and MgO's barriers on GaN are 2.3 eV for holes and 0.1 for electrons, against a measured 1.2 and 2.8 (Supardan and colleagues, 2019)."], "quench_ps": 13.8, "partly_crystallised": false, "strongest_bragg_peak_of_the_cations": 0.219, "barriers_ev": {"electrons": 0.24, "holes": 2.01}, "r2scan_gap_at_one_k_point_ev": 1.49, "largest_force_left_ev_angstrom": 0.565, "structure_from_learned_potential": {"lattice_angstrom": [[9.228, 5.328, 0.0], [-9.228, 5.328, 0.0], [0.0, 0.0, 46.584]], "sites_fractional": [["Si", 0.0036, 0.5002, 0.5881], ["Si", 0.1651, 0.8321, 0.5886], ["Si", 0.0041, 0.0041, 0.5876], ["Si", 0.1681, 0.3372, 0.5873], ["Si", 0.3404, 0.6752, 0.587], ["Si", 0.3347, 0.1683, 0.5882], ["Si", 0.4992, 0.5018, 0.5887], ["Si", 0.6717, 0.8372, 0.5895], ["Si", 0.5004, 0.0048, 0.5887], ["Si", 0.6721, 0.3408, 0.5873], ["Si", 0.8349, 0.6709, 0.5881], ["Si", 0.831, 0.1658, 0.5909], ["C", 0.1685, 0.6677, 0.5745], ["C", 0.3325, 0.0003, 0.5754], ["C", 0.1709, 0.1715, 0.5745], ["C", 0.3352, 0.5041, 0.5743], ["C", 0.5068, 0.8414, 0.575], ["C", 0.5016, 0.3356, 0.5748], ["C", 0.667, 0.6685, 0.5754], ["C", 0.8353, 0.0032, 0.5753], ["C", 0.6678, 0.17, 0.5754], ["C", 0.8388, 0.5054, 0.5748], ["C", 0.0011, 0.8351, 0.5745], ["C", 0.9979, 0.3315, 0.5754], ["Si", 0.1666, 0.6666, 0.5342], ["Si", 0.3331, 0.9999, 0.5344], ["Si", 0.1675, 0.1676, 0.5341], ["Si", 0.3337, 0.5006, 0.5341], ["Si", 0.5017, 0.8352, 0.5344], ["Si", 0.5, 0.3336, 0.5342], ["Si", 0.6666, 0.6672, 0.5345], ["Si", 0.8332, 0.0007, 0.5347], ["Si", 0.6669, 0.1668, 0.5346], ["Si", 0.8345, 0.5011, 0.5341], ["Si", 1.0, 0.8333, 0.5342], ["Si", 0.999, 0.3324, 0.5345], ["C", 0.1667, 0.5, 0.5208], ["C", 0.3333, 0.8333, 0.5208], ["C", 0.1667, 1.0, 0.5208], ["C", 0.3333, 0.3333, 0.5208], ["C", 0.5, 0.6667, 0.5208], ["C", 0.5, 0.1667, 0.5208], ["C", 0.6667, 0.5, 0.5208], ["C", 0.8333, 0.8333, 0.5208], ["C", 0.6667, 1.0, 0.5208], ["C", 0.8333, 0.3333, 0.5208], ["C", 0.0, 0.6667, 0.5208], ["C", 0.0, 0.1667, 0.5208], ["Si", 0.1667, 0.5, 0.4802], ["Si", 0.3333, 0.8333, 0.4802], ["Si", 0.1667, 1.0, 0.4802], ["Si", 0.3333, 0.3333, 0.4802], ["Si", 0.5, 0.6667, 0.4802], ["Si", 0.5, 0.1667, 0.4802], ["Si", 0.6667, 0.5, 0.4802], ["Si", 0.8333, 0.8333, 0.4802], ["Si", 0.6667, 1.0, 0.4802], ["Si", 0.8333, 0.3333, 0.4802], ["Si", 0.0, 0.6667, 0.4802], ["Si", 0.0, 0.1667, 0.4802], ["C", 0.1667, 0.6667, 0.4666], ["C", 0.3333, 0.0, 0.4666], ["C", 0.1667, 0.1667, 0.4666], ["C", 0.3333, 0.5, 0.4666], ["C", 0.5, 0.8333, 0.4666], ["C", 0.5, 0.3333, 0.4666], ["C", 0.6667, 0.6667, 0.4666], ["C", 0.8333, 0.0, 0.4666], ["C", 0.6667, 0.1667, 0.4666], ["C", 0.8333, 0.5, 0.4666], ["C", 0.0, 0.8333, 0.4666], ["C", 0.0, 0.3333, 0.4666], ["Si", 0.1667, 0.6667, 0.4261], ["Si", 0.3333, 0.0, 0.4261], ["Si", 0.1667, 0.1667, 0.4261], ["Si", 0.3333, 0.5, 0.4261], ["Si", 0.5, 0.8333, 0.4261], ["Si", 0.5, 0.3333, 0.4261], ["Si", 0.6667, 0.6667, 0.4261], ["Si", 0.8333, 0.0, 0.4261], ["Si", 0.6667, 0.1667, 0.4261], ["Si", 0.8333, 0.5, 0.4261], ["Si", 0.0, 0.8333, 0.4261], ["Si", 0.0, 0.3333, 0.4261], ["C", 1.0, 0.5, 0.4127], ["C", 0.1667, 0.8333, 0.4127], ["C", 0.0, 0.0, 0.4127], ["C", 0.1667, 0.3333, 0.4127], ["C", 0.3333, 0.6667, 0.4127], ["C", 0.3333, 0.1667, 0.4127], ["C", 0.5, 0.5, 0.4127], ["C", 0.6667, 0.8333, 0.4127], ["C", 0.5, 1.0, 0.4127], ["C", 0.6667, 0.3333, 0.4127], ["C", 0.8333, 0.6667, 0.4127], ["C", 0.8333, 0.1667, 0.4127], ["Si", 1.0, 0.5, 0.3721], ["Si", 0.1667, 0.8333, 0.3721], ["Si", 0.0, 0.0, 0.3721], ["Si", 0.1667, 0.3333, 0.3721], ["Si", 0.3333, 0.6667, 0.3721], ["Si", 0.3333, 0.1667, 0.3721], ["Si", 0.5, 0.5, 0.3721], ["Si", 0.6667, 0.8333, 0.3721], ["Si", 0.5, 1.0, 0.3721], ["Si", 0.6667, 0.3333, 0.3721], ["Si", 0.8333, 0.6667, 0.3721], ["Si", 0.8333, 0.1667, 0.3721], ["C", 0.1667, 0.6667, 0.3585], ["C", 0.3333, 0.0, 0.3585], ["C", 0.1667, 0.1667, 0.3585], ["C", 0.3333, 0.5, 0.3585], ["C", 0.5, 0.8333, 0.3585], ["C", 0.5, 0.3333, 0.3585], ["C", 0.6667, 0.6667, 0.3585], ["C", 0.8333, 0.0, 0.3585], ["C", 0.6667, 0.1667, 0.3585], ["C", 0.8333, 0.5, 0.3585], ["C", 0.0, 0.8333, 0.3585], ["C", 0.0, 0.3333, 0.3585], ["H", 0.1667, 0.6667, 0.3356], ["H", 0.3333, 0.0, 0.3356], ["H", 0.1667, 0.1667, 0.3356], ["H", 0.3333, 0.5, 0.3356], ["H", 0.5, 0.8333, 0.3356], ["H", 0.5, 0.3333, 0.3356], ["H", 0.6667, 0.6667, 0.3356], ["H", 0.8333, 0.0, 0.3356], ["H", 0.6667, 0.1667, 0.3356], ["H", 0.8333, 0.5, 0.3356], ["H", 0.0, 0.8333, 0.3356], ["H", 0.0, 0.3333, 0.3356], ["Si", 0.0077, 0.504, 0.0012], ["Si", 0.167, 0.8347, 0.9999], ["Si", 0.9964, 0.0042, 0.9999], ["Si", 0.165, 0.3346, 0.9994], ["Si", 0.3341, 0.6667, 0.005], ["Si", 0.3299, 0.1653, 0.9972], ["Si", 0.5004, 0.5002, 0.9977], ["Si", 0.6657, 0.8315, 0.0002], ["Si", 0.4952, 0.9957, 0.0002], ["Si", 0.665, 0.3328, 0.9986], ["Si", 0.8346, 0.6677, 0.9982], ["Si", 0.8327, 0.1735, 0.9999], ["C", 0.1687, 0.6712, 0.0153], ["C", 0.3316, 0.0015, 0.0133], ["C", 0.1663, 0.1679, 0.0128], ["C", 0.3343, 0.4986, 0.0137], ["C", 0.502, 0.834, 0.0146], ["C", 0.4978, 0.3326, 0.0119], ["C", 0.667, 0.6654, 0.0127], ["C", 0.8298, 0.0024, 0.0135], ["C", 0.6629, 0.1662, 0.0132], ["C", 0.8346, 0.5005, 0.0125], ["C", 0.9991, 0.8354, 0.0127], ["C", 0.0006, 0.3349, 0.0142], ["Si", 0.1672, 0.6676, 0.0551], ["Si", 0.3329, 0.0009, 0.0537], ["Si", 0.167, 0.1668, 0.0535], ["Si", 0.3337, 0.4995, 0.0542], ["Si", 0.5005, 0.8335, 0.0548], ["Si", 0.4993, 0.333, 0.053], ["Si", 0.6668, 0.666, 0.0535], ["Si", 0.8327, 0.0005, 0.0539], ["Si", 0.6659, 0.1668, 0.0537], ["Si", 0.8331, 0.5, 0.0534], ["Si", 0.9997, 0.8336, 0.0535], ["Si", 0.9999, 0.3331, 0.0542], ["C", 0.1667, 0.5, 0.0674], ["C", 0.3333, 0.8333, 0.0674], ["C", 0.1667, 1.0, 0.0674], ["C", 0.3333, 0.3333, 0.0674], ["C", 0.5, 0.6667, 0.0674], ["C", 0.5, 0.1667, 0.0674], ["C", 0.6667, 0.5, 0.0674], ["C", 0.8333, 0.8333, 0.0674], ["C", 0.6667, 1.0, 0.0674], ["C", 0.8333, 0.3333, 0.0674], ["C", 0.0, 0.6667, 0.0674], ["C", 0.0, 0.1667, 0.0674], ["Si", 0.1667, 0.5, 0.1081], ["Si", 0.3333, 0.8333, 0.1081], ["Si", 0.1667, 1.0, 0.1081], ["Si", 0.3333, 0.3333, 0.1081], ["Si", 0.5, 0.6667, 0.1081], ["Si", 0.5, 0.1667, 0.1081], ["Si", 0.6667, 0.5, 0.1081], ["Si", 0.8333, 0.8333, 0.1081], ["Si", 0.6667, 1.0, 0.1081], ["Si", 0.8333, 0.3333, 0.1081], ["Si", 0.0, 0.6667, 0.1081], ["Si", 0.0, 0.1667, 0.1081], ["C", 0.1667, 0.6667, 0.1216], ["C", 0.3333, 0.0, 0.1216], ["C", 0.1667, 0.1667, 0.1216], ["C", 0.3333, 0.5, 0.1216], ["C", 0.5, 0.8333, 0.1216], ["C", 0.5, 0.3333, 0.1216], ["C", 0.6667, 0.6667, 0.1216], ["C", 0.8333, 0.0, 0.1216], ["C", 0.6667, 0.1667, 0.1216], ["C", 0.8333, 0.5, 0.1216], ["C", 0.0, 0.8333, 0.1216], ["C", 0.0, 0.3333, 0.1216], ["Si", 0.1667, 0.6667, 0.1622], ["Si", 0.3333, 0.0, 0.1622], ["Si", 0.1667, 0.1667, 0.1622], ["Si", 0.3333, 0.5, 0.1622], ["Si", 0.5, 0.8333, 0.1622], ["Si", 0.5, 0.3333, 0.1622], ["Si", 0.6667, 0.6667, 0.1622], ["Si", 0.8333, 0.0, 0.1622], ["Si", 0.6667, 0.1667, 0.1622], ["Si", 0.8333, 0.5, 0.1622], ["Si", 0.0, 0.8333, 0.1622], ["Si", 0.0, 0.3333, 0.1622], ["C", 1.0, 0.5, 0.1755], ["C", 0.1667, 0.8333, 0.1755], ["C", 0.0, 0.0, 0.1755], ["C", 0.1667, 0.3333, 0.1755], ["C", 0.3333, 0.6667, 0.1755], ["C", 0.3333, 0.1667, 0.1755], ["C", 0.5, 0.5, 0.1755], ["C", 0.6667, 0.8333, 0.1755], ["C", 0.5, 1.0, 0.1755], ["C", 0.6667, 0.3333, 0.1755], ["C", 0.8333, 0.6667, 0.1755], ["C", 0.8333, 0.1667, 0.1755], ["Si", 1.0, 0.5, 0.2162], ["Si", 0.1667, 0.8333, 0.2162], ["Si", 0.0, 0.0, 0.2162], ["Si", 0.1667, 0.3333, 0.2162], ["Si", 0.3333, 0.6667, 0.2162], ["Si", 0.3333, 0.1667, 0.2162], ["Si", 0.5, 0.5, 0.2162], ["Si", 0.6667, 0.8333, 0.2162], ["Si", 0.5, 1.0, 0.2162], ["Si", 0.6667, 0.3333, 0.2162], ["Si", 0.8333, 0.6667, 0.2162], ["Si", 0.8333, 0.1667, 0.2162], ["C", 0.1667, 0.6667, 0.2297], ["C", 0.3333, 0.0, 0.2297], ["C", 0.1667, 0.1667, 0.2297], ["C", 0.3333, 0.5, 0.2297], ["C", 0.5, 0.8333, 0.2297], ["C", 0.5, 0.3333, 0.2297], ["C", 0.6667, 0.6667, 0.2297], ["C", 0.8333, 0.0, 0.2297], ["C", 0.6667, 0.1667, 0.2297], ["C", 0.8333, 0.5, 0.2297], ["C", 0.0, 0.8333, 0.2297], ["C", 0.0, 0.3333, 0.2297], ["H", 0.1667, 0.6667, 0.2527], ["H", 0.3333, 0.0, 0.2527], ["H", 0.1667, 0.1667, 0.2527], ["H", 0.3333, 0.5, 0.2527], ["H", 0.5, 0.8333, 0.2527], ["H", 0.5, 0.3333, 0.2527], ["H", 0.6667, 0.6667, 0.2527], ["H", 0.8333, 0.0, 0.2527], ["H", 0.6667, 0.1667, 0.2527], ["H", 0.8333, 0.5, 0.2527], ["H", 0.0, 0.8333, 0.2527], ["H", 0.0, 0.3333, 0.2527], ["Pr", 0.8675, 0.2987, 0.6715], ["Sc", 0.9886, 0.6527, 0.6478], ["O", 0.0896, 0.2101, 0.7487], ["O", 0.1553, 0.8182, 0.6235], ["O", 0.4222, 0.6192, 0.9131], ["Pr", 0.2817, 0.9097, 0.6696], ["O", 0.183, 0.6372, 0.8357], ["O", 0.1681, 0.8255, 0.965], ["O", 0.7645, 0.0733, 0.8505], ["Pr", 0.9165, 0.9447, 0.6635], ["O", 0.6288, 0.9877, 0.917], ["O", 0.7678, 0.0466, 0.6821], ["O", 0.0358, 0.8161, 0.6775], ["Sc", 0.5311, 0.6134, 0.7622], ["Sc", 0.1955, 0.2919, 0.7104], ["O", 0.8332, 0.6702, 0.6237], ["O", 0.2532, 0.8828, 0.7818], ["O", 0.0206, 0.8778, 0.7464], ["O", 0.2525, 0.1258, 0.7869], ["O", 0.6795, 0.842, 0.6249], ["O", 0.8845, 0.6727, 0.905], ["O", 0.4921, 0.4941, 0.6237], ["O", 0.6833, 0.3568, 0.6225], ["Pr", 0.3013, 0.6369, 0.7108], ["O", 0.1454, 0.1177, 0.8956], ["O", 0.8328, 0.1866, 0.9651], ["O", 0.041, 0.5238, 0.9672], ["O", 0.0127, 0.4977, 0.624], ["Sc", 0.014, 0.4487, 0.8191], ["Pr", 0.0698, 0.9171, 0.9315], ["Sc", 0.2521, 0.0011, 0.7454], ["Pr", 0.658, 0.6707, 0.9252], ["O", 0.4782, 0.9705, 0.9659], ["Pr", 0.2962, 0.7113, 0.94], ["O", 0.1532, 0.6453, 0.6721], ["Sc", 0.2667, 0.3176, 0.7771], ["O", 0.1552, 0.412, 0.7942], ["O", 0.1739, 0.351, 0.6226], ["Pr", 0.8822, 0.6577, 0.7153], ["O", 0.8134, 0.2674, 0.8035], ["Pr", 0.7037, 0.9928, 0.8025], ["O", 0.9871, 0.5583, 0.7863], ["Pr", 0.5491, 0.3271, 0.7176], ["O", 0.3234, 0.1583, 0.9618], ["O", 0.82, 0.5007, 0.6729], ["Pr", 0.329, 0.1103, 0.8691], ["O", 0.8375, 0.6668, 0.963], ["Pr", 0.0605, 0.6824, 0.8724], ["O", 0.5631, 0.1347, 0.8773], ["Pr", 0.9506, 0.3319, 0.7549], ["Sc", 0.7119, 0.241, 0.8469], ["O", 0.4647, 0.8378, 0.68], ["O", 0.4746, 0.4465, 0.7906], ["O", 0.1389, 0.1677, 0.6756], ["O", 0.7878, 0.0599, 0.7533], ["Pr", 0.299, 0.3458, 0.9271], ["Pr", 0.3192, 0.7201, 0.7956], ["Sc", 0.7882, 0.0108, 0.9431], ["Pr", 0.9147, 0.9743, 0.8669], ["O", 0.4978, 0.0165, 0.6249], ["O", 0.5047, 0.1362, 0.7578], ["Pr", 0.5825, 0.9932, 0.7223], ["Sc", 0.2134, 0.5387, 0.6446], ["O", 0.6716, 0.7758, 0.8653], ["O", 0.4577, 0.3002, 0.9024], ["O", 0.3419, 0.17, 0.624], ["O", 0.6823, 0.5775, 0.7464], ["O", 0.3025, 0.8868, 0.7183], ["O", 0.4764, 0.954, 0.8201], ["Sc", 0.42, 0.0891, 0.7975], ["O", 0.6668, 0.3309, 0.9634], ["O", 0.8136, 0.1569, 0.6262], ["O", 0.1044, 0.5882, 0.9114], ["O", 0.73, 0.6964, 0.6836], ["O", 0.4988, 0.503, 0.9629], ["O", 0.781, 0.6246, 0.8158], ["Sc", 0.9478, 0.0112, 0.7577], ["O", 0.9062, 0.9592, 0.7983], ["Sc", 0.6627, 0.5513, 0.6532], ["O", 0.8538, 0.9169, 0.9139], ["Pr", 0.5351, 0.9006, 0.8746], ["O", 0.05, 0.3775, 0.7086], ["O", 0.6606, 0.8276, 0.965], ["Pr", 0.8791, 0.4917, 0.9347], ["O", 0.5534, 0.2632, 0.824], ["O", 0.308, 0.1823, 0.7226], ["O", 0.1714, 0.3463, 0.9651], ["O", 0.2898, 0.9192, 0.9013], ["Pr", 0.0174, 0.8111, 0.8014], ["Pr", 0.579, 0.582, 0.836], ["O", 0.2975, 0.4674, 0.676], ["Sc", 0.2996, 0.3095, 0.6499], ["O", 0.3542, 0.6927, 0.6217], ["Pr", 0.7114, 0.4267, 0.7856], ["O", 0.0172, 0.0112, 0.6217], ["O", 0.9817, 0.0107, 0.9652], ["O", 0.5479, 0.7248, 0.8022], ["O", 0.3482, 0.463, 0.7396], ["O", 0.8897, 0.4306, 0.8547], ["O", 0.5873, 0.1599, 0.6825], ["Pr", 0.5168, 0.1377, 0.9307], ["O", 0.4943, 0.3523, 0.6698], ["Sc", 0.53, 0.2133, 0.6455], ["Sc", 0.6162, 0.9494, 0.6503], ["O", 0.0844, 0.9029, 0.8484], ["O", 0.7862, 0.39, 0.7344], ["O", 0.479, 0.767, 0.7467]]}, "structure_after_r2scan": {"lattice_angstrom": [[9.228, 5.328, 0.0], [-9.228, 5.328, 0.0], [0.0, 0.0, 46.584]], "sites_fractional": [["Si", 0.003, 0.4995, 0.5884], ["Si", 0.1642, 0.8313, 0.5887], ["Si", 0.0032, 0.0035, 0.5878], ["Si", 0.1671, 0.3361, 0.5873], ["Si", 0.3389, 0.6736, 0.5873], ["Si", 0.3328, 0.1668, 0.5877], ["Si", 0.498, 0.5006, 0.5887], ["Si", 0.6717, 0.8366, 0.5897], ["Si", 0.4982, 0.0022, 0.5884], ["Si", 0.6715, 0.3409, 0.5874], ["Si", 0.8343, 0.6701, 0.5883], ["Si", 0.8293, 0.1652, 0.5916], ["C", 0.1679, 0.6672, 0.5747], ["C", 0.3311, 0.999, 0.5752], ["C", 0.1696, 0.1707, 0.5744], ["C", 0.3344, 0.5033, 0.5744], ["C", 0.5058, 0.8395, 0.5752], ["C", 0.5007, 0.3349, 0.5748], ["C", 0.6664, 0.6677, 0.5757], ["C", 0.8346, 0.003, 0.5756], ["C", 0.6665, 0.1694, 0.5758], ["C", 0.8384, 0.5049, 0.575], ["C", 0.0003, 0.8345, 0.5747], ["C", 0.9968, 0.3307, 0.5758], ["Si", 0.1664, 0.6664, 0.5343], ["Si", 0.3327, 0.9995, 0.5344], ["Si", 0.1673, 0.1675, 0.5341], ["Si", 0.3336, 0.5005, 0.5342], ["Si", 0.5016, 0.8348, 0.5344], ["Si", 0.4998, 0.3335, 0.5343], ["Si", 0.6666, 0.6671, 0.5347], ["Si", 0.8331, 0.0007, 0.5349], ["Si", 0.6668, 0.1667, 0.5347], ["Si", 0.8346, 0.5011, 0.5343], ["Si", 0.9998, 0.8331, 0.5344], ["Si", 0.9987, 0.3321, 0.5347], ["C", 0.1667, 0.5, 0.5208], ["C", 0.3333, 0.8333, 0.5208], ["C", 0.1667, 1.0, 0.5208], ["C", 0.3333, 0.3333, 0.5208], ["C", 0.5, 0.6667, 0.5208], ["C", 0.5, 0.1667, 0.5208], ["C", 0.6667, 0.5, 0.5208], ["C", 0.8333, 0.8333, 0.5208], ["C", 0.6667, 1.0, 0.5208], ["C", 0.8333, 0.3333, 0.5208], ["C", 0.0, 0.6667, 0.5208], ["C", 0.0, 0.1667, 0.5208], ["Si", 0.1667, 0.5, 0.4802], ["Si", 0.3333, 0.8333, 0.4802], ["Si", 0.1667, 1.0, 0.4802], ["Si", 0.3333, 0.3333, 0.4802], ["Si", 0.5, 0.6667, 0.4802], ["Si", 0.5, 0.1667, 0.4802], ["Si", 0.6667, 0.5, 0.4802], ["Si", 0.8333, 0.8333, 0.4802], ["Si", 0.6667, 1.0, 0.4802], ["Si", 0.8333, 0.3333, 0.4802], ["Si", 0.0, 0.6667, 0.4802], ["Si", 0.0, 0.1667, 0.4802], ["C", 0.1667, 0.6667, 0.4666], ["C", 0.3333, 0.0, 0.4666], ["C", 0.1667, 0.1667, 0.4666], ["C", 0.3333, 0.5, 0.4666], ["C", 0.5, 0.8333, 0.4666], ["C", 0.5, 0.3333, 0.4666], ["C", 0.6667, 0.6667, 0.4666], ["C", 0.8333, 0.0, 0.4666], ["C", 0.6667, 0.1667, 0.4666], ["C", 0.8333, 0.5, 0.4666], ["C", 0.0, 0.8333, 0.4666], ["C", 0.0, 0.3333, 0.4666], ["Si", 0.1667, 0.6667, 0.4261], ["Si", 0.3333, 0.0, 0.4261], ["Si", 0.1667, 0.1667, 0.4261], ["Si", 0.3333, 0.5, 0.4261], ["Si", 0.5, 0.8333, 0.4261], ["Si", 0.5, 0.3333, 0.4261], ["Si", 0.6667, 0.6667, 0.4261], ["Si", 0.8333, 0.0, 0.4261], ["Si", 0.6667, 0.1667, 0.4261], ["Si", 0.8333, 0.5, 0.4261], ["Si", 0.0, 0.8333, 0.4261], ["Si", 0.0, 0.3333, 0.4261], ["C", 1.0, 0.5, 0.4127], ["C", 0.1667, 0.8333, 0.4127], ["C", 0.0, 0.0, 0.4127], ["C", 0.1667, 0.3333, 0.4127], ["C", 0.3333, 0.6667, 0.4127], ["C", 0.3333, 0.1667, 0.4127], ["C", 0.5, 0.5, 0.4127], ["C", 0.6667, 0.8333, 0.4127], ["C", 0.5, 1.0, 0.4127], ["C", 0.6667, 0.3333, 0.4127], ["C", 0.8333, 0.6667, 0.4127], ["C", 0.8333, 0.1667, 0.4127], ["Si", 1.0, 0.5, 0.3721], ["Si", 0.1667, 0.8333, 0.3721], ["Si", 0.0, 0.0, 0.3721], ["Si", 0.1667, 0.3333, 0.3721], ["Si", 0.3333, 0.6667, 0.3721], ["Si", 0.3333, 0.1667, 0.3721], ["Si", 0.5, 0.5, 0.3721], ["Si", 0.6667, 0.8333, 0.3721], ["Si", 0.5, 1.0, 0.3721], ["Si", 0.6667, 0.3333, 0.3721], ["Si", 0.8333, 0.6667, 0.3721], ["Si", 0.8333, 0.1667, 0.3721], ["C", 0.1667, 0.6667, 0.3585], ["C", 0.3333, 0.0, 0.3585], ["C", 0.1667, 0.1667, 0.3585], ["C", 0.3333, 0.5, 0.3585], ["C", 0.5, 0.8333, 0.3585], ["C", 0.5, 0.3333, 0.3585], ["C", 0.6667, 0.6667, 0.3585], ["C", 0.8333, 0.0, 0.3585], ["C", 0.6667, 0.1667, 0.3585], ["C", 0.8333, 0.5, 0.3585], ["C", 0.0, 0.8333, 0.3585], ["C", 0.0, 0.3333, 0.3585], ["H", 0.1667, 0.6667, 0.3356], ["H", 0.3333, 0.0, 0.3356], ["H", 0.1667, 0.1667, 0.3356], ["H", 0.3333, 0.5, 0.3356], ["H", 0.5, 0.8333, 0.3356], ["H", 0.5, 0.3333, 0.3356], ["H", 0.6667, 0.6667, 0.3356], ["H", 0.8333, 0.0, 0.3356], ["H", 0.6667, 0.1667, 0.3356], ["H", 0.8333, 0.5, 0.3356], ["H", 0.0, 0.8333, 0.3356], ["H", 0.0, 0.3333, 0.3356], ["Si", 0.0107, 0.5014, 0.0001], ["Si", 0.166, 0.8345, 0.0005], ["Si", 0.9984, 0.0031, 0.0006], ["Si", 0.1634, 0.33, 0.9985], ["Si", 0.3347, 0.6651, 0.0094], ["Si", 0.3296, 0.1637, 0.9971], ["Si", 0.5026, 0.5002, 0.9973], ["Si", 0.6692, 0.8313, 0.0001], ["Si", 0.4926, 0.9922, 0.9995], ["Si", 0.6635, 0.3291, 0.9986], ["Si", 0.8342, 0.6683, 0.9984], ["Si", 0.8307, 0.1695, 0.9994], ["C", 0.1694, 0.6697, 0.0151], ["C", 0.3318, 0.0003, 0.0133], ["C", 0.1674, 0.167, 0.0131], ["C", 0.3337, 0.497, 0.0128], ["C", 0.5026, 0.8319, 0.0141], ["C", 0.4978, 0.3321, 0.0116], ["C", 0.6669, 0.6644, 0.0128], ["C", 0.8312, 0.0015, 0.0136], ["C", 0.6614, 0.1626, 0.0129], ["C", 0.8362, 0.4994, 0.0114], ["C", 0.9987, 0.8339, 0.0132], ["C", 0.0, 0.3322, 0.0135], ["Si", 0.1664, 0.6674, 0.0554], ["Si", 0.3331, 0.0013, 0.0536], ["Si", 0.1668, 0.1665, 0.0534], ["Si", 0.3335, 0.4983, 0.0545], ["Si", 0.5013, 0.834, 0.0551], ["Si", 0.4995, 0.3328, 0.0528], ["Si", 0.6671, 0.6658, 0.0535], ["Si", 0.8332, 0.0004, 0.0538], ["Si", 0.6653, 0.1661, 0.0534], ["Si", 0.8334, 0.4993, 0.053], ["Si", 0.9995, 0.8337, 0.0537], ["Si", 0.9993, 0.3321, 0.0537], ["C", 0.1667, 0.5, 0.0674], ["C", 0.3333, 0.8333, 0.0674], ["C", 0.1667, 1.0, 0.0674], ["C", 0.3333, 0.3333, 0.0674], ["C", 0.5, 0.6667, 0.0674], ["C", 0.5, 0.1667, 0.0674], ["C", 0.6667, 0.5, 0.0674], ["C", 0.8333, 0.8333, 0.0674], ["C", 0.6667, 1.0, 0.0674], ["C", 0.8333, 0.3333, 0.0674], ["C", 0.0, 0.6667, 0.0674], ["C", 0.0, 0.1667, 0.0674], ["Si", 0.1667, 0.5, 0.1081], ["Si", 0.3333, 0.8333, 0.1081], ["Si", 0.1667, 1.0, 0.1081], ["Si", 0.3333, 0.3333, 0.1081], ["Si", 0.5, 0.6667, 0.1081], ["Si", 0.5, 0.1667, 0.1081], ["Si", 0.6667, 0.5, 0.1081], ["Si", 0.8333, 0.8333, 0.1081], ["Si", 0.6667, 1.0, 0.1081], ["Si", 0.8333, 0.3333, 0.1081], ["Si", 0.0, 0.6667, 0.1081], ["Si", 0.0, 0.1667, 0.1081], ["C", 0.1667, 0.6667, 0.1216], ["C", 0.3333, 0.0, 0.1216], ["C", 0.1667, 0.1667, 0.1216], ["C", 0.3333, 0.5, 0.1216], ["C", 0.5, 0.8333, 0.1216], ["C", 0.5, 0.3333, 0.1216], ["C", 0.6667, 0.6667, 0.1216], ["C", 0.8333, 0.0, 0.1216], ["C", 0.6667, 0.1667, 0.1216], ["C", 0.8333, 0.5, 0.1216], ["C", 0.0, 0.8333, 0.1216], ["C", 0.0, 0.3333, 0.1216], ["Si", 0.1667, 0.6667, 0.1622], ["Si", 0.3333, 0.0, 0.1622], ["Si", 0.1667, 0.1667, 0.1622], ["Si", 0.3333, 0.5, 0.1622], ["Si", 0.5, 0.8333, 0.1622], ["Si", 0.5, 0.3333, 0.1622], ["Si", 0.6667, 0.6667, 0.1622], ["Si", 0.8333, 0.0, 0.1622], ["Si", 0.6667, 0.1667, 0.1622], ["Si", 0.8333, 0.5, 0.1622], ["Si", 0.0, 0.8333, 0.1622], ["Si", 0.0, 0.3333, 0.1622], ["C", 1.0, 0.5, 0.1755], ["C", 0.1667, 0.8333, 0.1755], ["C", 0.0, 0.0, 0.1755], ["C", 0.1667, 0.3333, 0.1755], ["C", 0.3333, 0.6667, 0.1755], ["C", 0.3333, 0.1667, 0.1755], ["C", 0.5, 0.5, 0.1755], ["C", 0.6667, 0.8333, 0.1755], ["C", 0.5, 1.0, 0.1755], ["C", 0.6667, 0.3333, 0.1755], ["C", 0.8333, 0.6667, 0.1755], ["C", 0.8333, 0.1667, 0.1755], ["Si", 1.0, 0.5, 0.2162], ["Si", 0.1667, 0.8333, 0.2162], ["Si", 0.0, 0.0, 0.2162], ["Si", 0.1667, 0.3333, 0.2162], ["Si", 0.3333, 0.6667, 0.2162], ["Si", 0.3333, 0.1667, 0.2162], ["Si", 0.5, 0.5, 0.2162], ["Si", 0.6667, 0.8333, 0.2162], ["Si", 0.5, 1.0, 0.2162], ["Si", 0.6667, 0.3333, 0.2162], ["Si", 0.8333, 0.6667, 0.2162], ["Si", 0.8333, 0.1667, 0.2162], ["C", 0.1667, 0.6667, 0.2297], ["C", 0.3333, 0.0, 0.2297], ["C", 0.1667, 0.1667, 0.2297], ["C", 0.3333, 0.5, 0.2297], ["C", 0.5, 0.8333, 0.2297], ["C", 0.5, 0.3333, 0.2297], ["C", 0.6667, 0.6667, 0.2297], ["C", 0.8333, 0.0, 0.2297], ["C", 0.6667, 0.1667, 0.2297], ["C", 0.8333, 0.5, 0.2297], ["C", 0.0, 0.8333, 0.2297], ["C", 0.0, 0.3333, 0.2297], ["H", 0.1667, 0.6667, 0.2527], ["H", 0.3333, 0.0, 0.2527], ["H", 0.1667, 0.1667, 0.2527], ["H", 0.3333, 0.5, 0.2527], ["H", 0.5, 0.8333, 0.2527], ["H", 0.5, 0.3333, 0.2527], ["H", 0.6667, 0.6667, 0.2527], ["H", 0.8333, 0.0, 0.2527], ["H", 0.6667, 0.1667, 0.2527], ["H", 0.8333, 0.5, 0.2527], ["H", 0.0, 0.8333, 0.2527], ["H", 0.0, 0.3333, 0.2527], ["Pr", 0.864, 0.298, 0.6752], ["Sc", 0.9897, 0.6531, 0.6482], ["O", 0.0913, 0.2097, 0.7494], ["O", 0.154, 0.8163, 0.6238], ["O", 0.407, 0.6136, 0.9114], ["Pr", 0.2896, 0.8997, 0.6687], ["O", 0.1196, 0.6402, 0.8264], ["O", 0.161, 0.821, 0.9659], ["O", 0.7555, 0.0457, 0.8482], ["Pr", 0.9159, 0.944, 0.6632], ["O", 0.6516, 0.9727, 0.916], ["O", 0.7668, 0.044, 0.6832], ["O", 0.0369, 0.8172, 0.6782], ["Sc", 0.5298, 0.5944, 0.7624], ["Sc", 0.1933, 0.2876, 0.7105], ["O", 0.8329, 0.6678, 0.6242], ["O", 0.2458, 0.8634, 0.7804], ["O", 0.0128, 0.8609, 0.7475], ["O", 0.2198, 0.1011, 0.7859], ["O", 0.6807, 0.8431, 0.6253], ["O", 0.7844, 0.5817, 0.8999], ["O", 0.4904, 0.4922, 0.6239], ["O", 0.681, 0.3592, 0.6228], ["Pr", 0.3064, 0.6337, 0.7109], ["O", 0.1554, 0.1265, 0.894], ["O", 0.8257, 0.175, 0.9644], ["O", 0.0534, 0.5252, 0.9662], ["O", 0.0136, 0.4989, 0.6244], ["Sc", 0.9937, 0.4331, 0.8147], ["Pr", 0.1083, 0.949, 0.9323], ["Sc", 0.2465, 0.9827, 0.7439], ["Pr", 0.6568, 0.6804, 0.9232], ["O", 0.4688, 0.9552, 0.9655], ["Pr", 0.2758, 0.716, 0.937], ["O", 0.1533, 0.641, 0.6729], ["Sc", 0.2613, 0.3099, 0.7778], ["O", 0.157, 0.4125, 0.7957], ["O", 0.1742, 0.3493, 0.6226], ["Pr", 0.8761, 0.6603, 0.7143], ["O", 0.7896, 0.2392, 0.8012], ["Pr", 0.6937, 0.9599, 0.8009], ["O", 0.9436, 0.5143, 0.7776], ["Pr", 0.5394, 0.3031, 0.7156], ["O", 0.3188, 0.1525, 0.9616], ["O", 0.8182, 0.4992, 0.6741], ["Pr", 0.342, 0.1033, 0.8707], ["O", 0.8338, 0.6713, 0.963], ["Pr", 0.9705, 0.6284, 0.8685], ["O", 0.5693, 0.1161, 0.8777], ["Pr", 0.9327, 0.3037, 0.7528], ["Sc", 0.7028, 0.2082, 0.845], ["O", 0.4709, 0.8269, 0.6805], ["O", 0.4709, 0.4286, 0.7915], ["O", 0.1285, 0.1674, 0.6755], ["O", 0.7965, 0.0353, 0.7547], ["Pr", 0.3171, 0.3518, 0.9277], ["Pr", 0.3177, 0.7055, 0.7962], ["Sc", 0.8132, 0.0091, 0.9429], ["Pr", 0.9209, 0.9701, 0.866], ["O", 0.4925, 0.0093, 0.6246], ["O", 0.4904, 0.1298, 0.7599], ["Pr", 0.5903, 0.9903, 0.7217], ["Sc", 0.2114, 0.5341, 0.6448], ["O", 0.6701, 0.758, 0.8678], ["O", 0.4606, 0.2785, 0.9035], ["O", 0.3391, 0.1677, 0.6237], ["O", 0.6677, 0.5319, 0.7452], ["O", 0.3071, 0.8727, 0.7188], ["O", 0.4645, 0.9307, 0.82], ["Sc", 0.3967, 0.0621, 0.7981], ["O", 0.6614, 0.3219, 0.9635], ["O", 0.808, 0.1555, 0.627], ["O", 0.077, 0.6321, 0.91], ["O", 0.7294, 0.6971, 0.6838], ["O", 0.5012, 0.5051, 0.9623], ["O", 0.7836, 0.5796, 0.8206], ["Sc", 0.9742, 0.0099, 0.7642], ["O", 0.8962, 0.9275, 0.8024], ["Sc", 0.6597, 0.5479, 0.6528], ["O", 0.8788, 0.9043, 0.9138], ["Pr", 0.5363, 0.8798, 0.8751], ["O", 0.0573, 0.3827, 0.7092], ["O", 0.6717, 0.8327, 0.965], ["Pr", 0.8646, 0.5028, 0.9387], ["O", 0.5261, 0.2311, 0.8258], ["O", 0.2955, 0.1621, 0.7213], ["O", 0.1718, 0.3371, 0.9642], ["O", 0.3186, 0.9327, 0.9078], ["Pr", 0.0115, 0.7753, 0.8015], ["Pr", 0.583, 0.561, 0.8383], ["O", 0.2997, 0.4635, 0.6765], ["Sc", 0.2957, 0.3048, 0.6497], ["O", 0.3503, 0.6885, 0.6221], ["Pr", 0.6829, 0.3874, 0.7856], ["O", 0.0189, 0.0121, 0.6218], ["O", 0.9893, 0.0101, 0.9658], ["O", 0.5402, 0.6987, 0.8045], ["O", 0.3497, 0.454, 0.7406], ["O", 0.8876, 0.3881, 0.8527], ["O", 0.5497, 0.1238, 0.6802], ["Pr", 0.5398, 0.1272, 0.9298], ["O", 0.4933, 0.347, 0.6693], ["Sc", 0.5247, 0.2075, 0.6437], ["Sc", 0.6181, 0.952, 0.6503], ["O", 0.0608, 0.8702, 0.85], ["O", 0.7536, 0.2914, 0.7239], ["O", 0.4808, 0.7577, 0.7497]]}, "definitions": "The barrier for holes is the channel's valence edge less the insulator's, and that for electrons is the insulator's conduction edge less the channel's. By our own rule, the glass's valence edge passes over one filled level for every 20 anions, which in oxides usually puts it 0.2 to 0.7 eV under the highest, and with nitrogen can put it further. Its conduction edge passes over up to as many empty levels that are spread over fewer than ten atoms.", "run_times": ["r²SCAN and HSE06 on the channel's crystal in our DFT code (8 atoms): 8 s on 16 vCPUs (Intel Xeon).", "melt, quench and vibrations of the glass with PET-MAD, 6 runs (100 atoms): 1,997 to 2,659 s each on 4 vCPUs (AMD EPYC).", "r²SCAN relaxation of the glass in our DFT code, 6 runs (100 atoms): 139 to 370 s each on 16 vCPUs (AMD EPYC, Intel Xeon).", "levels of the glass in our DFT code, once with HSE06 and twice with dielectric-dependent PBE0, 6 runs (100 atoms): 253 to 613 s each on 16 vCPUs (AMD EPYC, Intel Xeon).", "melt and quench of the insulator on the channel with PET-MAD, 10 runs (275 atoms): 753 to 2,387 s each on 16 vCPUs (AMD EPYC, Intel Xeon).", "r²SCAN relaxation of the stack in our DFT code, 10 runs (371 atoms): 237 to 922 s each on 16 vCPUs (AMD EPYC, Intel Xeon)."]}